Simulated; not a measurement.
{"formula": "C10H14BrN3O2", "space_group": "Cc", "property": "orbital make-up of the electronic states", "method": {"name": "r²SCAN+rVV10, with Löwdin's projections of the states", "program": "our DFT code", "known_error": "In our tests on 61 crystals, our DFT code and VASP agreed within 0.05 eV on a centre and 1 point on a share nine times in ten, but another choice of orbitals often changes a share by 10 to 60% of itself, and typically moves a centre by 0.1 eV, or by 0.3 for an early metal's d and 0.7 for a metal's p."}, "notes": ["Our DFT code projects the states on free atoms' orbitals, made orthogonal by Löwdin's method, and our own script averages over energy, so counts and shares are approximate.", "A shell's centre is the mean energy of the middle 80% of its filled states, over all its element's atoms, and its marks are the means around their 10% and 90% points. Its count includes its share of the bonds, so a formally empty shell has one too.", "Energies are from the valence-band top, and states are counted down to −12 eV. A shell may have gaps between its marks, so its centre is a mean and needn't be a level. Weight in a distant band can pull a mark far out, and the centre too.", "The shares of the highest filled and the lowest empty state are means over any states that are degenerate with them. Those within 0.3 eV can differ, since a flatter band nearby can outweigh that state.", "The rest of the states lies in shells that aren't named, such as most elements' outer s, or in no orbital, as between the atoms.", "These states are calculated without spin–orbit coupling, which would split Br 4p.", "The remaining notes are on the crystal's structure and ground state.", "In a crystal of molecules, the gap in r²SCAN+rVV10 was typically 35 to 45% narrower than by G₀W₀ in our tests."], "caution": "Some of these results are doubtful; see the notes after them.", "structure": {"cell": {"a": 9.477, "b": 15.88, "c": 8.057, "beta": 108.61}, "sites": [["C", "4a", 0, 0.0003, 0], ["C", "4a", 0.004, 0.0881, 0.4954], ["C", "4a", 0.0653, 0.4957, 0.1953], ["C", "4a", 0.2841, 0.4944, 0.0933], ["C", "4a", 0.3474, 0.0772, 0.7991], ["C", "4a", 0.3535, 0.0104, 0.2911], ["C", "4a", 0.3916, 0.4584, 0.5478], ["C", "4a", 0.3967, 0.3682, 0.0394], ["C", "4a", 0.4535, 0.1234, 0.754], ["C", "4a", 0.4635, 0.0482, 0.2386], ["H", "4a", 0.0825, 0.0377, 0.9659], ["H", "4a", 0.0895, 0.1214, 0.4596], ["H", "4a", 0.1559, 0.2626, 0.7179], ["H", "4a", 0.1749, 0.4019, 0.6354], ["H", "4a", 0.1953, 0.2612, 0.5395], ["H", "4a", 0.211, 0.2152, 0.2687], ["H", "4a", 0.2073, 0.3779, 0.1199], ["H", "4a", 0.2638, 0.1092, 0.8414], ["H", "4a", 0.2746, 0.0499, 0.3274], ["H", "4a", 0.3635, 0.2236, 0.4152], ["H", "4a", 0.3879, 0.3903, 0.5514], ["H", "4a", 0.3888, 0.3003, 0.0397], ["H", "4a", 0.4542, 0.1917, 0.7584], ["H", "4a", 0.472, 0.1161, 0.2309], ["O", "4a", 0.1582, 0.2961, 0.6177], ["O", "4a", 0.2599, 0.2069, 0.3943], ["N", "4a", 0.0611, 0.4119, 0.2032], ["N", "4a", 0.1766, 0.4672, 0.6425], ["N", "4a", 0.2906, 0.4094, 0.0864], ["Br", "4a", 0.0991, 0.2206, 0.9699]], "relaxed_in": "r²SCAN+rVV10", "starting_structure": "a measured one from the Crystallography Open Database"}, "values": {"filled_shells": {"C 2p": {"electrons_per_atom": 2.7, "centre_eV": -5.18, "lower_mark_eV": -9.6, "upper_mark_eV": -1.4}, "H 1s": {"electrons_per_atom": 0.6, "centre_eV": -6.43, "lower_mark_eV": -9.7, "upper_mark_eV": -3.7}, "O 2p": {"electrons_per_atom": 5.0, "centre_eV": -4.15, "lower_mark_eV": -7.8, "upper_mark_eV": -1.8}, "N 2p": {"electrons_per_atom": 3.5, "centre_eV": -5.46, "lower_mark_eV": -10.5, "upper_mark_eV": -1.0}, "Br 4p": {"electrons_per_atom": 5.7, "centre_eV": -0.74, "lower_mark_eV": -1.2, "upper_mark_eV": -0.6}}, "shares_within_0.3_eV_of_the_valence_band_top_percent": {"C 2p": 65, "N 2p": 31, "Br 4p": 3, "O 2p": 1, "the rest": 1}, "shares_within_0.3_eV_of_the_conduction_band_bottom_percent": {"C 2p": 75, "N 2p": 20, "the rest": 4}, "shares_of_the_highest_filled_state_percent": {"C 2p": 64, "N 2p": 32, "O 2p": 2, "Br 4p": 1, "the rest": 1}, "shares_of_the_lowest_empty_state_percent": {"C 2p": 77, "N 2p": 18, "the rest": 4}}, "ground_state": {"method": "r²SCAN+rVV10", "program": "our DFT code", "energy_above_hull_meV_per_atom": 155, "magnetic_order": "none"}, "notes_on_the_results": {"notes": ["What a shell has below the lowest energy that is counted, as in the 2s bands of N, O and F, is left out, so its count can be short. That limit may run through a band here, so the marks and centres of N 2p may depend on it.", "The remaining notes are on the crystal's structure and ground state.", "Its volume ends 5% smaller than in the measured structure from which it began. The calculation leaves out thermal and zero-point expansion."]}, "run_times": {"this_property": ["Our DFT code, r²SCAN+rVV10 single point with density of states (60 atoms, 4×4×4 k-mesh, 392-point k-mesh for the density of states): 3.1 min on 16 vCPUs (AMD EPYC)."]}}